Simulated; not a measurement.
{"formula": "NiO", "space_group": "Fm-3m", "property": "the optical frequencies, with the atoms that move in each", "method": {"name": "lattice dynamics at Γ, starting from the crystal as relaxed in vdW-DF-cx", "program": "VASP 6.6.1", "run_in": "vdW-DF-cx", "as_run": ["VASP calculated the vibrations at Γ from displacements in vdW-DF-cx, for the relaxed crystal, in its magnetic order and averaged over that order's domains."], "in_general": "The harmonic frequencies at the zone centre of the primitive cell are calculated in the ground state's own method and magnetic order, for a metal or an insulator. They leave out the longitudinal shift, anharmonicity and the rest of the zone, so they can't show that a crystal is stable. Against 15 or more crystals' measurements, r²SCAN's and HSE06's highest frequency was typically 2 or 3% off, more if soft. Our DFT code gives the force constants, or VASP the forces on displaced atoms, from which our own scripts take them. The scripts impose the crystal's symmetry and the acoustic sum rule, and find the modes."}, "values": {"lowest_optical_vibration_at_Γ_in_cm⁻¹": 364, "highest_vibration_at_Γ_without_the_longitudinal_shift_in_cm⁻¹": 364}, "structure": {"cell": {"a": 4.137}, "sites": [["Ni", "4a", 0, 0, 0], ["O", "4b", 0.5, 0.5, 0.5]], "relaxed_in": "vdW-DF-cx", "starting_structure": "a measured one from the Crystallography Open Database"}, "notes_on_the_results": {"notes": ["VASP calculated the vibrations at Γ from displacements in vdW-DF-cx, for the relaxed crystal, in its magnetic order and averaged over that order's domains.", "Optical vibrations at Γ in cm⁻¹: 364 (×3). Its kinetic energy is 79% O and 21% Ni. In a polar crystal these are the transverse frequencies.", "Each element's frequency in cm⁻¹, if one of its atoms moved in every primitive cell, all in step, with the other atoms held, as a root mean square over sites and directions: Ni 168 and O 322. That leaves out the forces between an atom and its own copies, the nearest 2.9 Å away, so an atom that moved alone could be far faster. The root mean square of all the frequencies at Γ, with the three acoustic ones as zero, is 257 cm⁻¹."]}, "run_times": {"this_calculation": ["VASP, vdW-DF-cx forces in one displaced cell for Γ phonons, 2 runs (4 atoms, 784 k-points, spin-polarised): 2.1 to 3.0 min each on 16 vCPUs."]}}